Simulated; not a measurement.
{"formula": "Hf4TiZn3", "space_group": "P4/mmm", "property": "Bader charges", "method": {"name": "r²SCAN, with Bader's analysis of the density", "program": "our DFT code", "known_error": "In our tests on over 100 crystals, our DFT code's and VASP's mean charges of an element differed by 0.01 e in the median, and by about 0.3 e at most, in perchlorates, where our DFT code's match a calculation with all the electrons."}, "notes": ["Sites are numbered by element in the order of the structure's list, and are given only where an element's atoms differ by 0.05 e or more.", "A Bader charge is not an oxidation state: in a salt it's usually smaller, and in an alloy it also counts how the atoms share the space.", "Our own script averages the atoms' charges, and gives any maximum of the density on a bond between two like atoms of a non-metal or metalloid to those atoms.", "Electrons between the atoms, as in an electride, count as an atom's unless the density has a maximum there.", "The values leave out spin–orbit coupling.", "The remaining notes are on the crystal's structure and ground state.", "r²SCAN can give a metal moments that are too large, or that the real one lacks, and can choose the wrong order."], "structure": {"cell": {"a": 3.293, "c": 13.536}, "sites": [["Hf", "2g", 0, 0, 0.1325], ["Hf", "2g", 0, 0, 0.3786], ["Ti", "1c", 0.5, 0.5, 0], ["Zn", "1d", 0.5, 0.5, 0.5], ["Zn", "2h", 0.5, 0.5, 0.2562]], "relaxed_in": "r²SCAN", "starting_structure": "a calculated one from the Alexandria database"}, "values": {"mean_charges_e": {"Hf": 0.71, "Ti": 0.45, "Zn": -1.1}, "charges_of_unlike_sites_e": {"Hf1": 0.36, "Hf2": 1.07}, "mean_basin_volumes_Å3": {"Hf": 18.6, "Ti": 14.8, "Zn": 19.2}}, "ground_state": {"method": "r²SCAN", "program": "our DFT code", "energy_above_hull_meV_per_atom": 47, "magnetic_order": "antiferromagnetic"}, "run_times": {"this_property": ["Our DFT code, r²SCAN single point with Bader charges (16 atoms, 324 k-points, spin-polarised): 40 s on 16 vCPUs (AMD EPYC)."]}}